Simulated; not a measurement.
{"formula": "Cr2O3", "space_group": "R-3c", "property": "relaxed structure and ground state", "method": {"name": "HSEsol", "program": "dft", "in_general": "The crystal is relaxed with density functional theory in a plane-wave PAW code, using HSEsol, a hybrid of PBEsol with a quarter of exact exchange at short range, with spin. DFT starts from a learned potential's guess (PET-MAD or PET-OMat) where that lies near the starting structure, and from the starting structure too where the guess goes far. A few collinear magnetic orders are tried wherever a moment survives, and the relaxation keeps the starting symmetry unless such an order lowers it. All this is at 0 K, for perfectly ordered crystals, without zero-point energy, spin–orbit coupling, a Hubbard U or long-range dispersion forces. Here r²SCAN relaxes each crystal first and searches its magnetic orders. HSEsol then relaxes it again on a coarser k-mesh, and its energy is corrected to the usual mesh by the change that r²SCAN shows between the two. In HSE06, where we tested it, that leaves an error of about 2 meV per atom in an insulator, and up to 20 in a metal. Where both functionals give a crystal no moments and a gap of over 0.15 eV, and r²SCAN shows that the coarser mesh displaces its structure, that is corrected in the same way.", "caveats": ["HSEsol keeps HSE06's screening length, which HSE06's authors chose partly by its agreement with 13 solids' measured band gaps, and this crystal may have been among them."]}, "structure": {"cell": {"a": 4.905, "c": 13.489}, "sites": [["Cr", "12c", 0, 0, 0.153], ["O", "18e", 0.3059, 0, 0.25]], "relaxed_in": "HSEsol", "starting_structure": "a measured one from the Crystallography Open Database", "before_relaxation": {"space_group": "R-3c", "cell": {"a": 4.957, "c": 13.592}, "sites": [["Cr", "12c", 0, 0, 0.1525], ["O", "18e", 0.3057, 0, 0.25]]}}, "values": {"volume_Å3_per_atom": 9.37, "density_g_per_cm3": 5.39, "formation_energy_eV_per_atom": -2.441, "band_gap_eV": 4.43, "least_direct_gap_eV": 4.48, "magnetic_order": "antiferromagnetic", "net_spin_moment_μB_per_formula_unit": 0.0, "largest_atomic_spin_moment_μB": 2.39}, "measured": ["Measured at an unlisted temperature: a = 4.957 Å and c = 13.592 Å (Sawada, Materials Research Bulletin, 1994; COD 9015000). The relaxed volume is 2.8% smaller. In the measured cell, the relaxed fractional coordinates put every atom within 0.01 Å of its measured place."], "notes_on_the_results": {"notes": ["Relaxed Cr₂O₃: space group R-3c, 10 atoms in the primitive cell, 9.37 Å³ per atom, 5.39 g/cm³", "Neighbours: Cr has 6 O (3 at 1.95 and 3 at 1.99 Å) [CrO₆ octahedron, angles 81 to 99°]. O has 4 Cr (2 at 1.95 and 2 at 1.99 Å). The shortest Cr–Cr distance is 2.62 Å.", "Formation energy: −2.441 eV per atom, from antiferromagnetic bcc Cr (space group Im-3m) and O₂ molecules.", "Magnetism: antiferromagnetic, with no net moment. Spins are opposed in all of the Cr–Cr pairs at 2.62 Å and in all at 2.86 Å. The spins form alternating (012) layers, 1.4 to 2.2 Å apart. The moments within atomic spheres, whose radii are about 0.4 of each atom's shortest bond and so grow with it, are Cr ±2.39 μB. r²SCAN searched the magnetic orders from 12 collinear starts, and its best with opposed spins was then relaxed in HSEsol, as were parallel spins. In HSEsol it lies 65 meV per Cr below them. In r²SCAN itself, the best order with opposed spins lies 72 meV per Cr below parallel spins.", "r²SCAN had relaxed the crystal to 9.63 Å³ per atom.", "Band gap (HSEsol): 4.43 eV, indirect, from a point near k = (0.2, 0.2, 0) to a point near k = (0, 0.37, 0.69). The least direct gap is 4.48 eV, at the zone-boundary point k = (0, 0.5, 1). On this structure r²SCAN's gap is 2.62 eV, and its least direct gap is 2.67 eV. Here k is in the reciprocal axes of the conventional cell."]}, "run_times": {"this_calculation": ["r²SCAN single point, 19 runs: from 2 s (10 atoms, 4×4×4 k-mesh, light settings) to 29 s (10 atoms, 432 k-points, spin-polarised) on 4 vCPUs, summing to 3.1 min.", "r²SCAN relaxation, 2 runs (10 atoms, spin-polarised, 6 steps): 28 s (108 k-points) and 44 s (98 k-points) on 4 vCPUs (Intel Xeon).", "r²SCAN relaxation (20 atoms, 60 k-points, spin-polarised, 6 steps): 23 s on 16 vCPUs (Intel Xeon).", "HSEsol single point, 4 runs (10 atoms, 4×4×4 k-mesh, spin-polarised): 20 to 37 s each on 16 vCPUs (Intel Xeon), summing to 1.9 min.", "PBEsol+U single point, 2 runs (10 atoms, 3×3×3 k-mesh, spin-polarised): 3 s each on 4 vCPUs (Intel Xeon).", "HSEsol relaxation, 2 runs (10 atoms, 4×4×4 k-mesh, spin-polarised, 6 steps): 83 s to 9.4 min each on 16 vCPUs (Intel Xeon).", "r²SCAN single point with band energies (10 atoms, 432 k-points, bands at 92 k-points, spin-polarised): 42 s on 16 vCPUs (Intel Xeon).", "r²SCAN single point with band energies, 2 runs (10 atoms, 432 k-points, spin-polarised): 41 s (bands at 12 k-points) and 94 s (bands at 31 k-points) on 4 vCPUs (Intel Xeon).", "HSEsol single point with band energies (10 atoms, 108 k-points, bands at 5 k-points, spin-polarised): 2.5 min on 16 vCPUs (Intel Xeon).", "Together these used 4.8 vCPU-hours."]}}